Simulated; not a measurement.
{"what": "Decomposition of BCl3 in the gas", "formula": "BCl3", "about": "The first step by which one uncharged molecule falls into two, in the gas, which competes with atomic layer deposition. Routes of several steps, chains of radicals, reactions between molecules and those on surfaces weren't searched, and any of them can be far faster. The molecule is a precursor, a co-reactant or a possible by-product of a cycle that deposits a conductor, and may never have been made. Formulas show which atoms are joined, and no multiple bonds.", "method": {"program": "The DFT code, in Gaussian basis sets, with all electrons and scalar relativity (X2C), but for the values that are marked as in plane waves.", "search": "The learned potential OrbMol-v2 searched each species' shapes, conformers and spins. It also ranked the breaking of every bond outside a ring, and the usual eliminations, in which an atom or group moves through a ring of up to six to another that then leaves. It sought the saddles of up to six with low products. DFT followed the loss of each ligand from a metal, and what the potential found likeliest of the rest. Retro-ene steps, those that break two bonds of a ring, and most within one alkyl group weren't searched.", "structures": "The lowest few forms of each low spin, and the saddles, were relaxed in PBE0-D3(BJ), which also gave the harmonic vibrations. That used x2c-TZVPPall on C and H, and the energies' basis on other atoms.", "energies": "Single points on those structures, each with a search for lower electronic states, in x2c-TZVPPall (quadruple zeta from K on) with added diffuse functions, and with no counterpoise correction. Open shells are unrestricted, and so is a singlet where that lowers it. Each species has the spin that is lowest in ωB97M-V, which is the main method, and a saddle has the molecule's. ωB97M(2) is a double hybrid, which can fail badly for a partly filled d shell.", "CCSD(T)": "On restricted Hartree–Fock orbitals, in x2c-TZVPPall, plus MP2's change on going to x2c-QZVPPall with added diffuse functions. Hf to Hg instead have cc-pwCVTZ-PP and cc-pwCVQZ-PP, with core potentials. The valence is correlated, with any shells just under it. It isn't extrapolated to a complete basis.", "plane_waves": "Four functionals that are used on metals' surfaces are shown for comparison, and enter no rate. They are PAW single points on the same structures and spins, with 10 Å or more between periodic images, and cutoffs centred on 510 or 570 eV. RPBE has no dispersion, and optB88-vdW is close kin to rev-vdW-DF2, so their agreement shows little.", "thermal_terms": "An ideal gas of rigid rotors with unscaled harmonic vibrations, in one conformer. The entropy of modes under about 100 cm⁻¹ is damped by Grimme's formula. All the methods share these terms, and the spin–orbit shift.", "charges_and_bond_orders": "Intrinsic charges come from the DFT code's own form of intrinsic atomic orbitals, and bond orders are Wiberg–Mayer indices in similar orbitals.", "rates": "A channel with a saddle has transition-state theory's rate, with no tunnelling. One without is a rough ceiling, as no path was calculated: the equilibrium constant, times the rate at which its products would rejoin at every collision of hard spheres 5 Å across. That ceiling and kT/h cap every channel. A barrier to rejoining, a change of spin or the need to line up can make the real rate lower by powers of ten. Each is then slowed to 100 Pa of N2 by Lindemann and Hinshelwood's formula, with strong collisions and harmonic states. They're forward rates alone, and an error of 10 kJ/mol changes one 8-fold at 300 °C. The shared entropies' error can be tenfold too, and isn't in the spread."}, "check_against_measurements": "On 36 measured main-group bond enthalpies (nearly all to H, halogens or alkyls, and none of them to Ga or In), ωB97M-V is off by a mean of 10 kJ/mol (3.1%), and passes the marks that were set beforehand. Those had too few cases like this molecule's fastest channel to check it. Against 5 measured rates of silanes' and aluminium alkyls' eliminations at high pressure, the rates were off by a mean factor of 18.1 in ωB97M-V, 19.8 in PBE0-D3(BJ) and 86.0 in r²SCAN-D4. As free-energy barriers, in ωB97M-V, 8 differences between them of over 0.2 eV (0.68 on average) were 29% off, and 100% had the right sign. So ωB97M-V missed our pass mark (tenfold, with differences under 50% off and 85% right in sign). No transition metal's rate was checked, nor the slowing at low pressure.", "searched": {"starts_of_the_molecule": 16, "channels_ranked_by_the_learned_potential": 2, "saddles_sought": 0, "saddles_that_it_found": 0}, "channels": [{"reaction": "BCl3 → BCl2 + Cl", "how": "a covalent bond breaks", "products_less_the_molecule": {"enthalpy_at_298_K_kJ_per_mol": {"ωB97M-V": 503.8, "PBE0-D3(BJ)": 488.6, "r²SCAN-D4": 481.4, "ωB97M(2)": 497.6, "CCSD(T)": 488.1}, "agreement": "They agree on its sign, and span 22 kJ/mol, or 4% of ωB97M-V's.", "the_same_in_plane_waves": {"rev-vdW-DF2": 487.1, "r²SCAN+rVV10": 482.1, "optB88-vdW": 479.7, "RPBE": 459.8}, "spin–orbit_shift_within_those_kJ_per_mol (only degenerate radicals' and atoms' first-order lowering)": -3.7, "PBE0-D3(BJ)_entropy_at_298_K_and_1_bar_J_per_mol_K": 146}, "ceiling_on_the_forward_rate_at_300_°C": {"log10_per_s_in_100_Pa_of_N2": {"ωB97M-V": -32.2, "PBE0-D3(BJ)": -30.8, "r²SCAN-D4": -30.2, "ωB97M(2)": -31.6, "CCSD(T)": -30.8}, "in_ωB97M-V": {"at_high_pressure": {"log10_per_s": -28.4, "Arrhenius_energy_kJ_per_mol": 502, "log10_of_the_prefactor_per_s": 17.3}, "log10_of_the_share_of_10_Pa_of_this_reactant_that_this_step_alone_would_split_at_equilibrium": -17.1}}}], "these_channels_together": {"conditions": "10 Pa of the vapour in 100 Pa of N2. In ωB97M-V at 300 °C the fastest is BCl3 → BCl2 + Cl, which has only a ceiling. It's for single molecules, with no oligomer counted.", "fastest_of_them_at_300_°C": "the same in every method", "log10_of_the_ceiling_on_the_forward_rate_per_s": {"100 °C": {"ωB97M-V": -56.2, "PBE0-D3(BJ)": -54.2, "r²SCAN-D4": -53.2, "ωB97M(2)": -55.4, "CCSD(T)": -54.1}, "200 °C": {"ωB97M-V": -41.6, "PBE0-D3(BJ)": -40.0, "r²SCAN-D4": -39.2, "ωB97M(2)": -41.0, "CCSD(T)": -40.0}, "300 °C": {"ωB97M-V": -32.2, "PBE0-D3(BJ)": -30.8, "r²SCAN-D4": -30.2, "ωB97M(2)": -31.6, "CCSD(T)": -30.8}, "400 °C": {"ωB97M-V": -25.6, "PBE0-D3(BJ)": -24.5, "r²SCAN-D4": -23.9, "ωB97M(2)": -25.1, "CCSD(T)": -24.4}}, "spread_across_methods_in_powers_of_ten": {"100 °C": 3.0, "200 °C": 2.4, "300 °C": 1.9, "400 °C": 1.6}, "°C_at_which_the_ceiling_on_the_forward_rate_reaches_0.01_per_s": {"ωB97M-V": "over 800", "PBE0-D3(BJ)": "over 800", "r²SCAN-D4": "over 800", "ωB97M(2)": "over 800", "CCSD(T)": "over 800"}, "°C_at_which_BCl3 → BCl2 + Cl_alone_would_split_1%_of_10_Pa_of_its_reactant_at_equilibrium": {"ωB97M-V": "over 800", "PBE0-D3(BJ)": "over 800", "r²SCAN-D4": "over 800", "ωB97M(2)": "over 800", "CCSD(T)": "over 800"}}, "species": [{"species": "BCl3", "spin_in_ωB97M-V": "singlet", "in_PBE0-D3(BJ)": {"bond_lengths_Å": {"B–Cl": [1.74]}, "dipole_moment_D": 0.0, "highest_filled_level_eV": -9.11, "orbital_gap_eV": 7.33, "zero_point_energy_kJ_per_mol": 20.2, "entropy_at_298_K_J_per_mol_K": 290, "atoms_Å": "Cl 0.000 0.000 0.000; B 1.016 -0.609 -1.271; Cl 1.009 -2.304 -1.650; Cl 2.037 0.477 -2.162"}}, {"species": "Cl", "spin_in_ωB97M-V": "doublet"}, {"species": "BCl2", "spin_in_ωB97M-V": "doublet", "in_PBE0-D3(BJ)": {"bond_lengths_Å": {"B–Cl": [1.72]}, "atoms_Å": "Cl 0.000 0.000 0.000; B 1.432 0.558 -0.769; Cl 1.578 0.965 -2.433"}}], "relaxed_again_in_plane_waves": {"method": "From the same search, relaxed in rev-vdW-DF2 with the spin held, and with vibrations by finite differences. Its entropy is harmonic, at 1 bar, with softer modes raised to 50 cm⁻¹.", "species": [{"species": "BCl3", "in_rev-vdW-DF2": {"spin": "singlet", "entropy_at_298_K_J_per_mol_K": 291, "wavenumbers_cm⁻¹_(imaginary_as_negative)": "245 245 438 457 927 928"}}]}, "run_times": ["search over shapes, conformers and spins, with the learned potential OrbMol-v2, 2 runs (3 to 4 atoms): 11 to 20 s each on 4 vCPUs (AMD EPYC, Intel Xeon).", "rev-vdW-DF2 relaxations and vibrations in plane waves, in the DFT code (4 atoms): 289 s on 8 vCPUs (AMD EPYC).", "single points in four functionals in plane waves, in the DFT code, 4 runs (1 to 4 atoms): 51 to 276 s each on 8 vCPUs (AMD EPYC).", "PBE0-D3(BJ) relaxations and vibrations, in the DFT code, 3 runs (1 to 4 atoms): 5 to 47 s each on 4 vCPUs (AMD EPYC).", "single points in four functionals, with PBE0's charges and bond orders, in the DFT code, 3 runs (1 to 4 atoms): 4 to 28 s each on 4 vCPUs (AMD EPYC).", "survey of the ways to fall apart, with the learned potential OrbMol-v2 (4 atoms): 16 s on 4 vCPUs (AMD EPYC).", "CCSD(T) in a triple-zeta basis, and MP2 in a quadruple-zeta one, in the DFT code (4 atoms): 7 s on 8 vCPUs (AMD EPYC).", "CCSD(T) in a triple-zeta basis, and MP2 in a quadruple-zeta one, in the DFT code, 2 runs (1 to 3 atoms): 3 to 12 s each on 4 vCPUs (AMD EPYC)."]}